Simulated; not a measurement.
{"film": "amorphous In–Ga–Zn oxide (In:Ga:Zn = 1:3:6)", "atoms_in_a_cell": {"In": 7, "Ga": 21, "Zn": 42, "O": 84}, "method": "Plane-wave PAW calculations in our DFT code, on periodic amorphous cells of about 72 metal atoms, which a learned potential quenched and r²SCAN relaxed. The other methods are single points there, and the nuclei are at rest. DD-PBE0 has 1/ε∞ of exact exchange, and HISS is a double range-separated hybrid. DD-RSH-CAM has Thomas and Fermi's range here, counting the d shells, which isn't fitted to ε(q) as the published method's is. In the gaps that share is 0.288 and that range 1.29 Å⁻¹, while for ε∞ DD-PBE0's share is 1.11 over r²SCAN's ε∞ of the cell. The structures are from the one k-point (¼, ¼, ¼), and the levels and masses from a 2×2×2 mesh that includes Γ. Permittivities are by perturbation theory, with the field on a shifted 2×2×2 mesh. The middle of the smooth cutoff is at 540 eV, or 510 in the hybrids and 570 in TASK, and the ageing's trials were at 330.", "film's_making": "The film is modelled by 8 cubic, periodic and stoichiometric cells of 154 atoms, with no surface and no hydrogen of their own. A learned potential cooled each from a melt, at 10 K/ps from 1,900 to 700 K, at no pressure. r²SCAN relaxed the cells to zero pressure, though a cube keeps a shear stress of about 1 GPa, and aged them: it put a vacancy (neutral, and +2) or a proton at each O, or a hydride beside each metal atom, relaxed, undid that and relaxed again, and kept any form that was over 0.04 eV lower with no O–O or metal–metal bond. A wider search can still find lower ones. A sputtered or ALD film isn't made so, and its structure may differ.", "definitions": "The gap is from the highest filled level to the lowest empty one. The former is a localised tail state, so it isn't a Tauc gap. An edge's zero is the electrostatic potential within 0.5 Å of the O nuclei, less the free atom's, as a mean. It depends on the PAW datasets, so only changes between films in one method mean anything. Those aren't band offsets, since the zero moves with O's neighbours, as a core level does. The mass is the mean of three at the conduction band's minimum, with no carriers. The ions' part is harmonic and at fixed strain, and one soft mode can raise it greatly, so a film's is its cells' median. A metal atom is bonded to each O within 2.65 Å for In, 2.4 for Ga and 2.5 for Zn. The number of atoms that a state is spread over is the inverse of the sum of their shares' squares. Bragg strength is the mean of the three largest |⟨exp(ik·r)⟩|², and crystal-like atoms are counted by Steinhardt's q₆, each for the more ordered of the cations and the anions. A cell that passed 0.35 or 25% was dropped.", "known_errors": "In one cell of InGaZnO₄, Γ alone gave gaps within 0.05 eV (1.1%) of this mesh's in r²SCAN, TASK, HSE06, PBE0, DD-RSH-CAM and G₀W₀, and finer meshes raised r²SCAN's ε∞ by 0.4%. G₀W₀'s gap there, at Γ, was 21% wider from HSE06 than from r²SCAN. Before any ageing, eight cells of InGaZnO₄ that were three times as large had mean gaps at Γ 11 ± 4% narrower in r²SCAN and 7 ± 2% in HSE06 than eight of this size (with standard errors). So the gap isn't converged in size, probably since a larger cell holds a deeper tail state. In r²SCAN those cells were 1.3 ± 0.8% denser, and their mean bonds 0.1 to 0.2% longer. For ten cells drawn at random across the films, r²SCAN in VASP (at 600 eV, with its own PAW datasets) gave gaps at Γ 1.2 to 2.7% narrower than our DFT code's, and pressures of 0.8 to 1.1 GPa, which our DFT code's stiffnesses turn into 0.8 to 1.2% more volume. With harder datasets, at 750 eV and Γ alone, one of them had −0.6 GPa.", "lab_check": "Against measured films, r²SCAN's densities of InGaZnO₄, In₂O₃ and Ga₂O₃ were 2.3% off and the peaks of six bond lengths 0.9% (root mean squares), within our bars of 5 and 2%. Ten measured gaps, of eight compositions from In:Ga:Zn 1:0:1 to Ga₂O₃, were compared with the nearest of ours. On average HSE06's were 21% too narrow, which misses our bar of 15%, r²SCAN's 56%, TASK's 25% and those of G₀W₀ on r²SCAN 6%, while HISS's were 8% too wide, DD-PBE0's 9% and DD-RSH-CAM's 34%. A measured gap is an extrapolated onset, which leaves out the tail states that set these. HSE06's changes with composition were off by 18% of the measured changes (0.14 eV), within our bar of 50%. With no bar set, for InGaZnO₄ and Ga₂O₃ the root of DD-PBE0's ε∞ was 3 to 5% under the refractive index at 620 to 980 nm, and that ε∞ with the ions' part was 1 and 10% over the static permittivity. The masses and edges weren't checked.", "network_in_r²SCAN": {"percent_of_atoms_by_their_number_of_bonds": {"In": {"4": 5, "5": 55, "6": 39}, "Ga": {"4": 85, "5": 14, "6": 1}, "Zn": {"3": 4, "4": 80, "5": 15, "6": 1}, "O": {"2": 0, "3": 45, "4": 54, "5": 0}}, "bonds'_quartiles_Å": {"In–O": [2.1, 2.146, 2.222], "Ga–O": [1.832, 1.856, 1.893], "Zn–O": [1.941, 1.984, 2.043]}, "percent_of_linked_polyhedra_that_share": {"a corner": 87, "an edge": 13, "a face": 0}, "radius_of_a_cell's_widest_void_to_the_nuclei_Å": 2.7, "Bragg_strength": 0.2, "percent_of_crystal-like_atoms": 2, "mean_Bader_charges_e": {"In": 1.93, "Ga": 1.93, "Zn": 1.31, "O": -1.3}}, "edge_states_in_HSE06": {"highest_filled": {"atoms_that_it_is_spread_over": 16, "percent_on": {"In": 1, "Ga": 1, "Zn": 18, "O": 80}}, "lowest_empty": {"atoms_that_it_is_spread_over": 136, "percent_on": {"In": 9, "Ga": 13, "Zn": 31, "O": 48}}}, "warnings_on_these_values": ["permittivities: soft_polar_mode (in 8 of 8 cells)"], "values": {"gap, in eV": {"mean": {"r²SCAN": 1.45, "TASK": 2.44, "HSE06": 2.63, "HISS": 3.53, "DD-PBE0": 3.7, "DD-RSH-CAM": 4.53, "G₀W₀ on r²SCAN": 3.18}, "standard_deviation_over_cells": {"r²SCAN": 0.14, "TASK": 0.18, "HSE06": 0.15, "HISS": 0.16, "DD-PBE0": 0.15, "DD-RSH-CAM": 0.15, "G₀W₀ on r²SCAN": 0.16}}, "valence edge against a reference at the O atoms, in eV": {"mean": {"r²SCAN": -10.04, "TASK": -10.52, "HSE06": -10.91, "HISS": -11.92, "DD-PBE0": -11.6, "DD-RSH-CAM": -12.46}, "standard_deviation_over_cells": {"r²SCAN": 0.12, "TASK": 0.15, "HSE06": 0.12, "HISS": 0.13, "DD-PBE0": 0.13, "DD-RSH-CAM": 0.12}}, "conduction edge against a reference at the O atoms, in eV": {"mean": {"r²SCAN": -8.6, "TASK": -8.08, "HSE06": -8.28, "HISS": -8.39, "DD-PBE0": -7.9, "DD-RSH-CAM": -7.93}, "standard_deviation_over_cells": {"r²SCAN": 0.03, "TASK": 0.05, "HSE06": 0.04, "HISS": 0.04, "DD-PBE0": 0.04, "DD-RSH-CAM": 0.04}}, "electron's effective mass, in m₀": {"mean": {"r²SCAN": 0.246, "TASK": 0.308, "HSE06": 0.278}, "standard_deviation_over_cells": {"r²SCAN": 0.006, "TASK": 0.01, "HSE06": 0.007}}, "optical permittivity ε∞": {"mean": {"r²SCAN": 3.93, "DD-PBE0": 3.47}, "standard_deviation_over_cells": {"r²SCAN": 0.07, "DD-PBE0": 0.07}}, "ions' part of the static permittivity": {"median": {"r²SCAN": 8.2}, "standard_deviation_over_cells": {"r²SCAN": 0.9}}, "density, in g/cm³": {"mean": {"r²SCAN": 5.44}, "standard_deviation_over_cells": {"r²SCAN": 0.1}}, "mean In–O bond, in Å": {"mean": {"r²SCAN": 2.172}, "standard_deviation_over_cells": {"r²SCAN": 0.021}}, "mean Ga–O bond, in Å": {"mean": {"r²SCAN": 1.871}, "standard_deviation_over_cells": {"r²SCAN": 0.012}}, "mean Zn–O bond, in Å": {"mean": {"r²SCAN": 2.006}, "standard_deviation_over_cells": {"r²SCAN": 0.011}}, "mean number of bonds of In": {"mean": {"r²SCAN": 5.34}, "standard_deviation_over_cells": {"r²SCAN": 0.25}}, "mean number of bonds of Ga": {"mean": {"r²SCAN": 4.15}, "standard_deviation_over_cells": {"r²SCAN": 0.09}}, "mean number of bonds of Zn": {"mean": {"r²SCAN": 4.13}, "standard_deviation_over_cells": {"r²SCAN": 0.09}}, "mean number of bonds of O": {"mean": {"r²SCAN": 3.55}, "standard_deviation_over_cells": {"r²SCAN": 0.08}}}, "ageing_in_r²SCAN": {"trials": 2814, "of_which_lowered_the_cell": 14, "lower_forms_taken": 8, "each_cell's_fall_in_energy_eV": [0.48, 0.0, 0.0, 0.0, 0.32, 0.23, 0.0, 0.08], "like_trials_afterwards_at_random_sites": 192, "falls_of_over_0.04_eV_in_those": []}, "note_on_the_runs": "A run of the ageing, or of its test, holds dozens to hundreds of relaxations, of which only the longest gives the steps and atoms below. A figure in a warning there is one run's.", "run_times": ["anneals by molecular dynamics, and relaxations with a learned potential, and not DFT, 7 runs (154 atoms): 130 to 1,125 s each on one shared H100.", "r²SCAN relaxation of the atoms and the volume, in our DFT code, 8 runs (154 atoms): 28 to 58 s each on 16 vCPUs (AMD EPYC, Intel Xeon).", "r²SCAN relaxations that age the cell, in our DFT code, 11 runs (153 to 155 atoms): 118 to 1,222 s each on one H200.", "r²SCAN relaxation of the atoms and the volume, in our DFT code, 5 runs (154 atoms): 10 to 19 s each on one H200.", "permittivities by perturbation theory, in r²SCAN and then DD-PBE0, in our DFT code, 8 runs (154 atoms): 129 to 153 s each on one H200.", "single points in r²SCAN, TASK, HSE06, HISS, DD-PBE0, DD-RSH-CAM, with the search for lower states, in our DFT code, 8 runs (154 atoms): 134 to 167 s each on one H200.", "G₀W₀ on r²SCAN, in our DFT code, 8 runs (154 atoms): 32 to 41 s each on one H200.", "effective masses by perturbation theory, in r²SCAN, TASK and HSE06, in our DFT code, 8 runs (154 atoms): 18 to 26 s each on one H200.", "r²SCAN relaxations that test the cell's ageing, in our DFT code, 8 runs (153 atoms): 76 to 101 s each on one H200."]}